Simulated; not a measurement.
{"formula": "Ca3Mg2Ni7", "space_group": "R-3m", "property": "electric field gradients and quadrupole couplings", "method": {"name": "r²SCAN", "program": "our DFT code", "known_error": "In our tests on 74 crystals, 83 quadrupole couplings of various elements lay typically 10% from the measured ones, and within 25% four times in five, though small ones can be far off."}, "notes": ["The gradients are for atoms at rest. Vzz is the tensor's principal value of largest size. A coupling is the size of eQVzz/h, for the isotope's tabulated quadrupole moment Q (Stone, IAEA, INDC(NDS)-0833, 2021). A site's number counts its element's sites in the structure's order."], "caution": "Some of these results are doubtful; see the notes after them.", "values": {"sites": {"Ca1": {"Vzz_1e21_V_per_m2": 0.32, "asymmetry": 0.0, "isotope": "43Ca", "quadrupole_coupling_size_MHz": 0.311, "highest_NQR_line_MHz": 0.067}, "Ca2": {"Vzz_1e21_V_per_m2": 0.39, "asymmetry": 0.0, "isotope": "43Ca", "quadrupole_coupling_size_MHz": 0.384, "highest_NQR_line_MHz": 0.082}, "Mg": {"Vzz_1e21_V_per_m2": -2.23, "asymmetry": 0.0, "Vzz_axis": "along c", "isotope": "25Mg", "quadrupole_coupling_size_MHz": 10.7, "highest_NQR_line_MHz": 3.22}, "Ni1": {"Vzz_1e21_V_per_m2": -1.75, "asymmetry": 0.0, "isotope": "61Ni", "quadrupole_coupling_size_MHz": 6.87, "highest_NQR_line_MHz": 3.43}, "Ni2": {"Vzz_1e21_V_per_m2": -2.5, "asymmetry": 0.46, "isotope": "61Ni", "quadrupole_coupling_size_MHz": 9.79, "highest_NQR_line_MHz": 5.07}}}, "structure": {"cell": {"a": 5.194, "c": 24.132}, "sites": [["Ca", "3a", 0, 0, 0], ["Ca", "6c", 0, 0, 0.1394], ["Mg", "6c", 0, 0, 0.3332], ["Ni", "3b", 0, 0, 0.5], ["Ni", "18h", 0.1652, 0.8348, 0.4195]], "relaxed_in": "r²SCAN", "starting_structure": "a calculated one from the Alexandria database"}, "ground_state": {"method": "r²SCAN", "program": "our DFT code", "energy_above_hull_meV_per_atom": 68, "magnetic_order": "none"}, "notes_on_the_results": {"notes": ["The gradient at Ni1 and Ni2 is less sure than the known error says. In our repeats of gradients over 0.3 × 10²¹ V/m² that passed our other checks, our DFT code's and VASP's sizes differed by over a quarter at 17 of 48 sites of Ni and 12 of 44 of Ir, against 4% of all others.", "At Ca1, Ca2, Ni1 and Ni2, a coarser mesh of k-points may change the gradient by up to a quarter, or by 0.04 × 10²¹ V/m² where it is small."]}, "run_times": {"this_property": ["Our DFT code, r²SCAN single point with electric field gradients (12 atoms, 1,323 k-points): 21 s on 16 vCPUs (Intel Xeon).", "Our DFT code, r²SCAN single point with electric field gradients (12 atoms, 500 k-points): 38 s on 4 vCPUs (Intel Xeon).", "Together these used 8.1 vCPU-minutes."]}}